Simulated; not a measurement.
{"formula": "BaTaSe3", "space_group": "P2_1/c", "property": "electric field gradients and quadrupole couplings", "method": {"name": "r²SCAN+rVV10", "program": "dft", "known_error": "In our tests on 74 crystals, 83 quadrupole couplings of various elements lay typically 10% from the measured ones, and within 25% four times in five, though small ones can be far off."}, "notes": ["The gradients are for atoms at rest. Vzz is the tensor's principal value of largest size. A coupling is the size of eQVzz/h, for the isotope's tabulated quadrupole moment Q (Stone, IAEA, INDC(NDS)-0833, 2021). A site's number counts its element's sites in the structure's order.", "Spin–orbit coupling is left out, which can move the gradients at and beside Ta. In our tests it moved some heavy elements' by next to nothing, and Bi's in Bi₂Se₃ by over half."], "caution": "Some of these results are doubtful; see the notes after them.", "structure": {"cell": {"a": 9.113, "b": 6.494, "c": 10.629, "beta": 119.05}, "sites": [["Ba", "4e", 0.1424, 0.221, 0.1507], ["Ta", "4e", 0.4326, 0.7074, 0.4282], ["Se", "4e", 0.1325, 0.6919, 0.2248], ["Se", "4e", 0.3112, 0.0708, 0.4749], ["Se", "4e", 0.4447, 0.5789, 0.6535]], "relaxed_in": "r²SCAN+rVV10", "starting_structure": "a calculated one from the Alexandria database"}, "values": {"sites": {"Ba": {"Vzz_1e21_V_per_m2": 8.85, "asymmetry": 0.84, "Vzz_axis": "at 56° to its shortest bond (to Se)", "isotope": "137Ba", "quadrupole_coupling_size_MHz": 50.5, "highest_NQR_line_MHz": 28.1}, "Ta": {"Vzz_1e21_V_per_m2": -12.7, "asymmetry": 0.85, "isotope": "181Ta", "quadrupole_coupling_size_MHz": 974, "highest_NQR_line_MHz": 193}, "Se1": {"Vzz_1e21_V_per_m2": 5.81, "asymmetry": 0.68}, "Se2": {"Vzz_1e21_V_per_m2": -6.48, "asymmetry": 0.82}, "Se3": {"Vzz_1e21_V_per_m2": 4.57, "asymmetry": 0.68}}}, "ground_state": {"method": "r²SCAN+rVV10", "program": "dft", "energy_above_hull_meV_per_atom": 107, "magnetic_order": "none"}, "notes_on_the_results": {"notes": ["Where the asymmetry is near 1, Vzz's sign and axis say little.", "The remaining notes are on the crystal's structure and ground state.", "The crystal's relaxation moved far from the starting structure.", "The crystal lies 107 meV per atom above another structure of this formula, one from the Materials Project in space group P6_3/mmc.", "At its size, the gap in r²SCAN+rVV10 is typically 20 to 40% too narrow, by our tests, and can be under half the real one."]}, "run_times": {"this_property": ["r²SCAN+rVV10 single point with electric field gradients (20 atoms, 72 k-points): 38 s on 16 vCPUs (Intel Xeon)."]}}